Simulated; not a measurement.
{"formula": "CaCuO2", "space_group": "P4/mmm", "property": "band gap and magnetic moments under pressure", "method": {"name": "r²SCAN, from cells of slightly less and more volume with the shape and atoms relaxed, at 0 K", "program": "dft", "known_error": "In our tests of r²SCAN on nine mostly stiff crystals without moments, the gap's dE/d ln V was on average 1.0 eV from the measured one and its dE/dP 7 meV per GPa, though a soft crystal's error per GPa can be many times that, and those tests say nothing of a magnet's slopes."}, "notes": ["The remaining notes are on the crystal's structure and ground state.", "r²SCAN can choose the wrong magnetic order, or give one to a crystal that really has none."], "caution": "Some of these results are doubtful; see the notes after them.", "values": {"gap_slope_with_pressure_meV_per_GPa": -1.8, "gap_slope_with_log_volume_eV": 0.23, "least_direct_gap_slope_with_log_volume_eV": -0.72, "log_moment_slope_with_log_volume": 0.24, "hydrostatic_bulk_modulus_GPa": 127}, "measured": ["Measured: bulk modulus 96 GPa."], "structure": {"cell": {"a": 3.837, "c": 3.162}, "sites": [["Ca", "1a", 0, 0, 0], ["Cu", "1d", 0.5, 0.5, 0.5], ["O", "2e", 0, 0.5, 0.5]], "relaxed_in": "r²SCAN", "starting_structure": "a guess, made by putting other elements into another crystal's structure, and relaxing or resizing it with learned potentials"}, "ground_state": {"method": "r²SCAN", "program": "dft", "energy_above_hull_meV_per_atom": 8, "band_gap_eV": 0.2, "magnetic_order": "antiferromagnetic"}, "notes_on_the_results": {"notes": ["With 1% less and more volume (steps of 0.01 in ln V), and the shape and atoms relaxed, in the same magnetic order, the pressure changes by +1.30 and −1.24 GPa, which is a bulk modulus of 127 GPa. Each 1% of volume changes a by 0.22% and c by 0.56%.", "The r²SCAN gap changes by −3 meV when squeezed and by +2 meV when stretched, so dE/d ln V is 0.23 eV and dE/dP is −1.8 meV per GPa.", "The least direct gap changes by +7 meV when squeezed and by −7 meV when stretched, so its dE/d ln V is −0.72 eV and its dE/dP is 5.7 meV per GPa.", "The integral of the spin density's size, which is 0.16 μB per atom, changes by −0.25% when squeezed and by +0.24% when stretched, so d ln m/d ln V is 0.24.", "A slope of under 1 eV in the volume is within the method's error, so even its sign is unsure.", "The remaining notes are on the crystal's structure and ground state.", "The crystal's relaxation began in space group Cmme with 8 atoms in the primitive cell, and ended within 0.03 Å of the higher symmetry of space group P4/mmm.", "Learned potentials relaxed some other structures of this formula and put them higher, and DFT didn't calculate them, so one may still be lower.", "Without a U, the gap in r²SCAN of a compound with moments on an open d shell can be several times too narrow."]}, "run_times": {"this_property": ["r²SCAN relaxation in a fixed cell, 5 runs (16 atoms, 192 k-points, spin-polarised, 1 step): 9 to 11 s each on 16 vCPUs (AMD EPYC), summing to 52 s.", "r²SCAN single point, 2 runs (8 atoms, spin-polarised): 11 s (432 k-points) and 11 s (384 k-points) on 4 vCPUs (AMD EPYC).", "r²SCAN single point with band energies, 2 runs (8 atoms, bands at 147 k-points, spin-polarised): 9 s (432 k-points) and 10 s (384 k-points) on 16 vCPUs (AMD EPYC).", "Together these used 20 vCPU-minutes."]}}